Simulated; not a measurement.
{"formula": "Sr2ScOsO6", "space_group": "P2_1/c", "property": "refractive index and optical absorption", "method": {"name": "r²SCAN by independent particles, moved to HSE06's gap, without excitons, local fields, phonons or spin–orbit coupling", "program": "dft", "known_error": "We have no test on magnets, and in our tests on 54 other crystals with direct gaps over 1.2 eV, it missed the refractive index measured below the gap by 3% on average."}, "notes": ["Spin–orbit coupling, which is left out, may change the gap and this spectrum.", "The onsets share the error of HSE06's gap. In our one test on a magnet of a 4d or 5d metal HSE06's gap was about 2 eV wider than the measured one, and in 44 magnetic insulators of 3d metals it missed by 0.7 eV on average.", "Coordinates of k are in the reciprocal axes of the conventional cell.", "The remaining notes are on the crystal's structure and ground state.", "The magnetic orders were compared without spin–orbit coupling, which is strong on Os, and can change which is lowest.", "r²SCAN can choose the wrong magnetic order, or give one to a crystal that really has none."], "caution": "Some of these results are doubtful; see the notes after them.", "structure": {"cell": {"a": 5.665, "b": 5.646, "c": 9.781, "beta": 125.31}, "sites": [["Sr", "4e", 0.253, 0.0157, 0.7504], ["Sc", "2a", 0, 0, 0], ["Os", "2d", 0.5, 0, 0.5], ["O", "4e", 0.2079, 0.0055, 0.2575], ["O", "4e", 0.2611, 0.7202, 0.0258], ["O", "4e", 0.3064, 0.2343, 0.0258]], "relaxed_in": "r²SCAN", "starting_structure": "a calculated one from the Open Quantum Materials Database"}, "values": {"refractive_index_at_long_wavelengths": 2.25, "electronic_permittivity": 5.05, "refractive_index_at_589_nm": 2.44, "refractive_index_at_589_nm_by_polarisation": {"along b": 2.39, "at 3° from a": 2.39, "nearly perpendicular to the ab plane": 2.53}, "birefringence_at_long_wavelengths": 0.071, "birefringence_at_589_nm": 0.136, "abbe_number": null, "onset_of_direct_absorption_at_1_per_μm_eV": 2.76, "onset_above_band_gap_eV": 0.96, "onset_of_direct_absorption_at_10_per_μm_eV": 2.88, "direct_absorption_at_589_nm_per_μm": 0, "efficiency_of_an_ideal_solar_cell_0.5_μm_thick_by_direct_absorption_percent": 6.9}, "ground_state": {"method": "r²SCAN", "program": "dft", "energy_above_hull_meV_per_atom": 0, "magnetic_order": "antiferromagnetic"}, "notes_on_the_results": {"notes": ["Every transition is moved up by 1.20 eV, which makes the least direct gap 2.12 eV, as in HSE06. The band gap in HSE06 is 1.80 eV, and without phonons nothing is absorbed between the two.", "The transition across r²SCAN's least direct gap, at the zone-boundary point k = (0, 0, 0.5), is weak: its Kane energy 2|p|²/m is 0.02 eV, as a mean over polarisations. The first transition at that point whose mean Kane energy is 1 eV or more lies 1.89 eV higher.", "Direct absorption that is under 1 per μm, but can still matter in a thick piece, begins at the least direct gap of 2.12 eV.", "The polarisations' onsets lie close together: their spread, from where one reaches 1 per μm to where all do, is 0.07 eV.", "Up to 9 eV, the mean ε₂, smoothed by 0.1 eV, has peaks of 8.3 at 3.0 eV, 6.4 at 5.2 eV, 3.3 at 5.9 eV and 5.1 at 8.0 eV.", "The mean index rises by 0.2833 from 656 to 486 nm, for an Abbe number of 5.1, which doesn't count, since the crystal absorbs at or near those wavelengths.", "Sunlight (AM1.5G) offers 19.5 mA/cm² above the band gap of 1.80 eV, of which a film 500 nm thick on a mirror, with no reflection at its front, absorbs 5.1 by direct transitions. With only the radiative loss of a perfect absorber with that gap, a film's efficiency would be 6.9%. With so indirect a gap a real film also absorbs with a phonon's help, as silicon does, and could be far more efficient. That is as uncertain as the absorption near the edge.", "The shift exceeds the gap that it corrects, so the strength of the absorption near the edge is uncertain. Where that absorption is strong, the index is uncertain too, even at long wavelengths. In a magnet one shift for all transitions is crude, and those within an ion's own shell, which colour many such crystals, are missing. If p, d or f levels of Os form a band edge, spin–orbit coupling mixes them, which can brighten a weak or forbidden transition, though not one that parity forbids.", "HSE06 can hold up moments and open a false gap in a compound of a 4d or 5d metal that is really a metal, as many ruthenates and molybdates are.", "The remaining notes are on the crystal's structure and ground state.", "Without a U, the gap in r²SCAN of a compound with moments on an open d shell can be several times too narrow."]}, "run_times": {"this_property": ["HSE06 single point with band energies (20 atoms, 36 k-points, bands at 7 k-points, spin-polarised): 57 s on 16 vCPUs (Intel Xeon).", "r²SCAN single point with independent-particle optics (20 atoms, 150 k-points, 75-point k-mesh for the optics, 180 bands, k·p interpolation between the k-points, spin-polarised): 45 s on 16 vCPUs (AMD EPYC).", "r²SCAN single point with independent-particle optics (20 atoms, 150 k-points, 1 k-point for the optics, 66 empty bands, spin-polarised): 72 s on 16 vCPUs (Intel Xeon).", "Together these used 46 vCPU-minutes."]}}